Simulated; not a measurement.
{"formula": "Ca2GaBiSb", "space_group": "Pmmn", "property": "electric field gradients and quadrupole couplings", "method": {"name": "r²SCAN+rVV10", "program": "dft", "known_error": "These runs use the DFT code's usual PAW data, as the ground state did."}, "notes": ["Spin–orbit coupling is left out, which can move the gradients at and beside Bi and Sb. In our tests it moved some heavy elements' by next to nothing, and Bi's in Bi₂Se₃ by over half.", "The gradients are those of the magnetic state, whose order, uneven filling of the orbitals or slight distortion can give a site a gradient or an asymmetry that the structure's symmetry forbids. Where it makes a site's atoms differ, the largest is given. An NQR line leaves out the hyperfine field of that order, which would split it."], "caution": "Some of these results are doubtful; see the notes after them.", "values": {"sites": {"Ca": {"Vzz_1e21_V_per_m2": 0.72, "asymmetry": 0.49, "isotope": "43Ca", "quadrupole_coupling_size_MHz": 0.712, "highest_NQR_line_MHz": 0.149}, "Ga": {"Vzz_1e21_V_per_m2": null}, "Bi": {"Vzz_1e21_V_per_m2": -51.6, "asymmetry": 0.07, "Vzz_axis": "along b", "isotope": "209Bi", "quadrupole_coupling_size_MHz": 527, "highest_NQR_line_MHz": 87.7}, "Sb": {"Vzz_1e21_V_per_m2": 28.3, "asymmetry": 0.18, "isotope": "121Sb", "quadrupole_coupling_size_MHz": 371, "highest_NQR_line_MHz": 111}}}, "structure": {"origin_choice": 2, "cell": {"a": 4.472, "b": 8.762, "c": 7.262}, "sites": [["Ca", "4e", 0.25, 0.5268, 0.2432], ["Ga", "2a", 0.25, 0.25, 0.5721], ["Bi", "2b", 0.25, 0.75, 0.6541], ["Sb", "2a", 0.25, 0.25, 0.9372]], "relaxed_in": "r²SCAN+rVV10", "starting_structure": "a calculated one from the Alexandria database"}, "ground_state": {"method": "r²SCAN+rVV10", "program": "dft", "energy_above_hull_meV_per_atom": 99, "magnetic_order": "antiferromagnetic"}, "notes_on_the_results": {"notes": ["The gradients are for atoms at rest. Vzz is the tensor's principal value of largest size. A coupling is the size of eQVzz/h, for the isotope's tabulated quadrupole moment Q (Stone, IAEA, INDC(NDS)-0833, 2021, and for Bi arXiv:2503.19488).", "In 10²¹ V/m², Vzz comes out as −0.37 (asymmetry 0.37) at Ga. That isn't given as a value, since it changes much with the k-points.", "By Löwdin's projections in the DFT code, Bi's p orbital along the axis of Vzz holds 1.37 electrons, and the two across it 1.05 each on average. These counts move charge from anions to cations, so they compare only between sites with like neighbours, and to about 0.03 electron. In our tests such counts followed large changes of a gradient, but not always those of about 10%.", "At Ca and Sb, a coarser mesh of k-points may change the gradient by up to a quarter, or by 0.04 × 10²¹ V/m² where it is small.", "The remaining notes are on the crystal's structure and ground state.", "Only some starts reach its moments, and DFT often gives such a metal moments that the real one lacks, so this one's may not be real."]}, "run_times": {"this_property": ["r²SCAN+rVV10 single point with electric field gradients (20 atoms, 336 k-points, spin-polarised): 78 s on 16 vCPUs (Intel Xeon).", "r²SCAN+rVV10 single point with electric field gradients on a coarser k-mesh as a check (20 atoms, 160 k-points, spin-polarised): 36 s on 16 vCPUs (Intel Xeon).", "r²SCAN+rVV10 single point, 2 runs (20 atoms, 160 k-points, spin-polarised): 2.0 to 2.1 min each on 16 vCPUs (AMD EPYC).", "Together these used 96 vCPU-minutes."]}}